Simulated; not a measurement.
{"formula": "GaTi4Se8", "space_group": "R-3m", "property": "electric field gradients and quadrupole couplings", "method": {"name": "r²SCAN", "program": "dft", "known_error": "In our tests on 74 crystals, none a known magnet or with a U, 83 quadrupole couplings lay typically 10% from the measured ones, but small ones can be far off, and in four salts with nearly degenerate d orbitals Fe's Mössbauer splittings were mostly 1.6 to 3 times too large."}, "notes": ["The gradients are for atoms at rest. Vzz is the tensor's principal value of largest size. A coupling is the size of eQVzz/h, for the isotope's tabulated quadrupole moment Q (Stone, IAEA, INDC(NDS)-0833, 2021). A site's number counts its element's sites in the structure's order.", "The gradients are those of the magnetic state, whose order, uneven filling of the orbitals or slight distortion can give a site a gradient or an asymmetry that the structure's symmetry forbids. Where it makes a site's atoms differ, the largest is given. An NQR line leaves out the hyperfine field of that order, which would split it."], "caution": "The crystal's structure or ground state is in some doubt; see the notes after the results.", "structure": {"cell": {"a": 7.15, "c": 20.343}, "sites": [["Ga", "3a", 0, 0, 0], ["Ti", "3b", 0, 0, 0.5], ["Ti", "9d", 0.5, 0, 0.5], ["Se", "6c", 0, 0, 0.2409], ["Se", "18h", 0.1668, 0.8332, 0.5756]], "relaxed_in": "r²SCAN", "starting_structure": "a calculated one from the Alexandria database"}, "values": {"sites": {"Ga": {"Vzz_1e21_V_per_m2": -0.73, "asymmetry": 0.0, "Vzz_axis": "along c", "isotope": "69Ga", "quadrupole_coupling_size_MHz": 3.02, "highest_NQR_line_MHz": 1.51}, "Ti1": {"Vzz_1e21_V_per_m2": -1.29, "asymmetry": 0.0, "isotope": "49Ti", "quadrupole_coupling_size_MHz": 7.73, "highest_NQR_line_MHz": 1.66}, "Ti2": {"Vzz_1e21_V_per_m2": -2.47, "asymmetry": 0.08, "isotope": "49Ti", "quadrupole_coupling_size_MHz": 14.8, "highest_NQR_line_MHz": 3.17}, "Se1": {"Vzz_1e21_V_per_m2": -3.51, "asymmetry": 0.0}, "Se2": {"Vzz_1e21_V_per_m2": 7.88, "asymmetry": 0.33}}}, "ground_state": {"method": "r²SCAN", "program": "dft", "energy_above_hull_meV_per_atom": 41, "magnetic_order": "ferromagnetic", "kind_of_order_is_decided_in_this_method": false}, "notes_on_the_results": {"notes": ["By Löwdin's projections, Ga's p orbital along the axis of Vzz holds 0.47 electrons, and the two across it 0.43 each on average. These counts move charge from anions to cations, so they compare only between sites with like neighbours, and to about 0.03 electron. In our tests an imbalance of under 0.2 electron followed the gradient poorly.", "At Ti1, Ti2, Se1 and Se2, a coarser mesh of k-points may change the gradient by up to a quarter, or by 0.04 × 10²¹ V/m² where it is small.", "The remaining notes are on the crystal's structure and ground state.", "Another structure of this formula, one built by analogy with a form of GaTi₄S₈, in space group F-43m, lies 41 meV per atom below the crystal.", "The magnetic order is undecided, since the lowest states are too close to rank with confidence. DFT often gives a metal weak moments that the real one lacks, so this one's may not be real."]}, "run_times": {"this_property": ["r²SCAN single point with electric field gradients, 2 runs (13 atoms, spin-polarised): 31 s (7×7×7 k-mesh) and 1.9 min (9×9×9 k-mesh) on 16 vCPUs.", "r²SCAN single point (13 atoms, 400 k-points, spin-polarised): 89 s on 16 vCPUs (Intel Xeon).", "Together these used 62 vCPU-minutes."]}}